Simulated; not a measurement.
{"formula": "La2Pt4Sb3As", "space_group": "P-4m2", "property": "orbital make-up of the electronic states", "method": {"name": "r²SCAN, with Löwdin's projections of the states", "program": "our DFT code", "known_error": "In our tests on 61 crystals, our DFT code and VASP agreed within 0.05 eV on a centre and 1 point on a share nine times in ten, but another choice of orbitals often changes a share by 10 to 60% of itself, and typically moves a centre by 0.1 eV, or by 0.3 for an early metal's d and 0.7 for a metal's p."}, "notes": ["Our DFT code projects the states on free atoms' orbitals, made orthogonal by Löwdin's method, and our own script averages over energy, so counts and shares are approximate.", "A shell's centre is the mean energy of the middle 80% of its filled states, over all its element's atoms, and its marks are the means around their 10% and 90% points. Its count includes its share of the bonds, so a formally empty shell has one too.", "Energies are from the Fermi level, and states are counted down to −12 eV, or −17 for La 5d, Sb 5s, Sb 5p, As 4s and As 4p. A shell may have gaps between its marks, so its centre is a mean and needn't be a level. Weight in a distant band can pull a mark far out, and the centre too.", "Densities of states are of both spins, and are converged to about 5%, except beside narrow peaks and in dips. Those at the Fermi level are averaged over about 0.1 eV, so beside a steep edge they take in its tail.", "The rest of the states lies in shells that aren't named, such as most elements' outer s, or in no orbital, as between the atoms. Most metals' empty p shells aren't projected on, so their neighbours' counts and shares take in part of that weight.", "The d shell of La is wide enough to take in part of the neighbours' states, so its weight in the filled states and at the Fermi level can be too high.", "The f shell of La is empty in the free atom, so its count is mixed in from other states, and its weight in the filled states and at the Fermi level depends much on the projection.", "These states are calculated without spin–orbit coupling, which would split Pt 5d and Sb 5p."], "structure": {"cell": {"a": 4.68, "c": 10.164}, "sites": [["La", "2g", 0, 0.5, 0.2487], ["Pt", "1a", 0, 0, 0], ["Pt", "1b", 0.5, 0.5, 0], ["Pt", "2g", 0, 0.5, 0.6138], ["Sb", "1c", 0.5, 0.5, 0.5], ["Sb", "2g", 0, 0.5, 0.8706], ["As", "1d", 0, 0, 0.5]], "relaxed_in": "r²SCAN", "starting_structure": "a calculated one from the Alexandria database"}, "values": {"filled_shells": {"La 5d": {"electrons_per_atom": 2.1, "centre_eV": -2.8, "lower_mark_eV": -8.3, "upper_mark_eV": -0.5}, "La 4f": {"electrons_per_atom": 0.2, "centre_eV": -1.9, "lower_mark_eV": -5.2, "upper_mark_eV": -0.3}, "Pt 5d": {"electrons_per_atom": 9.0, "centre_eV": -3.81, "lower_mark_eV": -5.7, "upper_mark_eV": -1.8}, "Sb 5s": {"electrons_per_atom": 1.6, "centre_eV": -10.33, "lower_mark_eV": -11.5, "upper_mark_eV": -3.8}, "Sb 5p": {"electrons_per_atom": 3.4, "centre_eV": -4.2, "lower_mark_eV": -6.5, "upper_mark_eV": -0.9}, "As 4s": {"electrons_per_atom": 1.7, "centre_eV": -11.41, "lower_mark_eV": -12.9, "upper_mark_eV": -3.5}, "As 4p": {"electrons_per_atom": 3.5, "centre_eV": -4.23, "lower_mark_eV": -6.9, "upper_mark_eV": -1.1}}, "states_at_the_fermi_level_per_eV_per_atom": 0.3, "mean_states_per_eV_per_atom_in_ranges_from_the_fermi_level": {"−1.5 to 0 eV": 0.53, "−0.3 to 0 eV": 0.31, "0 to 0.3 eV": 0.32, "0 to 1.5 eV": 0.43}, "shares_at_the_fermi_level_percent": {"Pt 5d": 27, "La 5d": 24, "Sb 5p": 23, "As 4p": 7, "La 4f": 6, "Sb 5s": 3, "As 4s": 1, "the rest": 9}, "states_at_the_fermi_level_per_eV_per_atom_of_its_element": {"La 5d": 0.36, "La 4f": 0.085, "Pt 5d": 0.21, "Sb 5s": 0.025, "Sb 5p": 0.23, "As 4s": 0.026, "As 4p": 0.22}}, "ground_state": {"method": "r²SCAN", "program": "our DFT code", "energy_above_hull_meV_per_atom": 54, "magnetic_order": "none"}, "notes_on_the_results": {"notes": ["Within 1.5 eV of the Fermi level the density of states, per eV and atom and averaged over about 0.1 eV, is highest (1.15) at the upper end of that range. Within 1.5 eV of the Fermi level it is lowest (0.30) at the Fermi level."]}, "run_times": {"this_property": ["Our DFT code, r²SCAN single point with density of states (10 atoms, 256 k-points, 1,372-point k-mesh for the density of states): 90 s on 16 vCPUs (Intel Xeon)."]}}